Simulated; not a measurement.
{"formula": "GdTbO2Br2", "space_group": "P4mm", "property": "magnetic ground state among collinear orders", "method": {"name": "r²SCAN+rVV10", "program": "our DFT code", "known_error": "On compounds whose moments are Gd's in our tests, it told rightly whether a magnet has a net moment or is an antiferromagnet in 74 of 88, and gave a net moment to 14 of the 68 antiferromagnets. Its competing phases and elements may have used any of our builds. Put on one zero, their energies agreed within 0.13 meV per atom in nine of ten, but about one magnetic run in fifty ended in another state."}, "notes": ["The moments are spins alone, and a site's is that within a sphere whose radius is about 0.4 of its atom's shortest bond.", "Tb is calculated as trivalent, with its 4f electrons held in the core, so their moment and levels are left out. Its PAW file is pslibrary's, regenerated with an added f projector that was set by agreement with VASP.", "Tb's filled 4f level can really lie above the anions' bands, and narrow the gap greatly.", "The gap in r²SCAN+rVV10 is usually too narrow, unless a real 4f level lies inside it."], "caution": "Some of these results are doubtful; see the notes after them.", "values": {"magnetic_order_without_the_4f_moments_of_Tb": "antiferromagnetic", "kind_of_order_is_decided_in_this_method": true, "net_moment_without_the_4f_moments_of_Tb_μB_per_formula_unit": 0.0, "site_moments_without_the_4f_moments_of_Tb_μB": {"Gd": [6.84, -6.84]}, "list_of_orders": [{"order": "the ground state's order (spins opposed in all of the Gd–Gd pairs at 3.86 Å and none at 8.14 Å)", "energy_meV_per_magnetic_atom": -1.8}, {"order": "spins opposed in all of the Gd–Gd pairs at 3.86 Å and all at 8.14 Å", "energy_meV_per_magnetic_atom": -1.8}, {"order": "spins opposed in half of the Gd–Gd pairs at 3.86 Å and all at 8.14 Å", "energy_meV_per_magnetic_atom": -1.0}, {"order": "spins opposed in half of the Gd–Gd pairs at 3.86 Å and none at 8.14 Å", "energy_meV_per_magnetic_atom": -1.0}, {"order": "parallel spins", "energy_meV_per_magnetic_atom": 0}]}, "structure": {"cell": {"a": 3.862, "c": 8.137}, "sites": [["Gd", "1a", 0, 0, 0], ["Tb", "1b", 0.5, 0.5, 0.2831], ["O", "2c", 0.5, 0, 0.1439], ["Br", "1a", 0, 0, 0.4805], ["Br", "1b", 0.5, 0.5, 0.8033]], "relaxed_in": "r²SCAN+rVV10", "starting_structure": "a calculated one from the Open Quantum Materials Database"}, "ground_state": {"method": "r²SCAN+rVV10", "program": "our DFT code", "energy_above_hull_meV_per_atom": 1}, "notes_on_the_results": {"notes": ["By their coarse meshes of k-points, the list's energies can be several meV off.", "Spins are opposed in all of the Gd–Gd pairs at 3.86 Å and in none at 5.46 Å. The spins form alternating (110) layers, 2.7 Å apart.", "This is the lowest state found from six collinear starts. The list's distances and energies, per Gd, are from rougher runs with fewer k-points, on the structure relaxed from parallel spins. With the full k-points, and relaxed only where that promised a gain, this state lies 1.8 meV per Gd below parallel spins. Relaxing this order promised next to no gain, so its structure is the one to which the parallel start relaxed. The list leaves out further states, from 0.0 up."]}}